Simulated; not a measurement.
{"formula": "ScIn(BO3)2", "space_group": "R-3", "property": "point defect", "of": {"defect": "O vacancy"}, "method": {"name": "DD-RSH-CAM supercell at one k-point, with the atoms held where r²SCAN left them after a search in PBEsol, and corrected for its size", "program": "VASP 6.6.1, with our DFT code for the band gap and the permittivities, and pydefect 0.10.1 for the correction", "known_error": "Seven anion vacancies' levels were 0.2 eV from measured ones on average."}, "notes": ["Charges from +2 to −2 were calculated, in a supercell of 80 atoms whose images lie 9.6 Å apart. There, at one mean-value k-point, away from Γ, VASP relaxed nine defect structures with PBEsol, and then, with r²SCAN, the best at each charge that the defect held. A relaxation stops, often at its first step in the second functional, once it is predicted to gain under 4 meV more in the first or 8 meV in the second, and that gain is counted. One that runs out of steps may have up to 50 meV left. The size correction (after Kumagai and Oba) uses a static permittivity of 10.4 to 10.9 by axis.", "The remaining notes are on the crystal's structure and ground state.", "The gap in r²SCAN is typically 20 to 30% too narrow, by our tests."], "caution": "Some of these results are doubtful; see the notes after them.", "values": {"host_band_gap_eV": 7.65, "stable_charges": [2, 0, -2], "further_charges_may_be_stable": true, "transition_levels": [{"charges": "+2/0", "above_valence_band_eV": 4.29, "below_conduction_band_eV": 3.36}, {"charges": "0/-2", "above_valence_band_eV": 6.77, "below_conduction_band_eV": 0.87}]}, "structure": {"cell": {"a": 4.804, "c": 15.387}, "sites": [["Sc", "3a", 0, 0, 0], ["In", "3b", 0, 0, 0.5], ["B", "6c", 0, 0, 0.2503], ["O", "18f", 0.0084, 0.2907, 0.7493]], "relaxed_in": "r²SCAN", "starting_structure": "a calculated one, made by putting other elements into a structure from the Materials Project or the Crystallography Open Database and relaxing it with the learned potential PET-OMat"}, "ground_state": {"method": "r²SCAN", "program": "our DFT code", "energy_above_hull_meV_per_atom": 0, "magnetic_order": "none"}, "notes_on_the_results": {"notes": ["VASP then ran DD-RSH-CAM on five of the defect's structures and on the perfect cell, with the atoms held. Those are the states that were stable in r²SCAN or might become so, and the hybrid hasn't tested any other charge. The valence-band top is the perfect cell's highest level, moved by r²SCAN's step from its k-point to the true top, and the gap of 7.6 eV is DD-RSH-CAM's by our DFT code. DD-RSH-CAM's share of exact exchange falls from 100% at short range to 28% at long range, which is the inverse of the crystal's electronic permittivity, and is half way between at 0.3 Å.", "As the Fermi level rises through the gap, the defect's charge goes from +2 to 0, then −2. (+2/0) lies 4.29 eV above the valence-band top and 3.36 eV below the conduction-band bottom. It takes more than one electron at once (negative U), and there the charge +1 lies 0.22 eV higher. (0/−2) lies 6.77 eV above the valence-band top and 0.87 eV below the conduction-band bottom. It takes more than one electron at once, but there the charge −1 lies 0.01 eV higher, so near that a negative U isn't shown.", "Counting from the valence-band top, the study from r²SCAN's energies, in HSE06's gap of 6.0 eV, has (+2/0) at 2.98 eV; (0/−1) at 5.29 eV; (−1/−2) at 5.43 eV. That puts (+2/0) 3.00 eV, (0/−1) 0.69 eV and (−1/−2) 0.54 eV below HSE06's conduction-band bottom.", "At a charge of +2, its nearest B (at first 1.38 Å away) moves about 0.55 Å outwards. At a charge of 0, its nearest B (at first 1.38 Å away) moves about 0.1 Å inwards. At a charge of −2, its nearest B (at first 1.38 Å away) moves about 0.05 Å inwards.", "In the study in r²SCAN, the last electron at a charge of −2 is bound hardly more deeply, if at all, than one that traps itself in the perfect crystal, which gains 0.59 eV with its self-interaction avoided. So it may belong or pass to the host, and that charge may not be stable. In our tests on nine oxides of Zn, Cd or main-group metals, DD-RSH-CAM's gap was always wider than the measured one, by 0.7 eV on average. So this gap may be too wide, and levels may lie nearer one edge or both than is given."]}, "run_times": {"this_property": ["Our DFT code, r²SCAN DFPT permittivity and Born charges with their ground state (10 atoms, 100 k-points, further k-points of its own for the field's response): 7 s on 16 vCPUs (AMD EPYC).", "Our DFT code, RPA@r²SCAN dielectric matrix at one q-point with its ground state (10 atoms, 4 k-points, 920 empty bands, 150 eV screening cutoff): 7 s on 16 vCPUs (Intel Xeon).", "Our DFT code, DD-RSH-CAM single point (10 atoms, 4×4×4 k-mesh): 10 s on 16 vCPUs (AMD EPYC).", "Our DFT code, DD-RSH-CAM's screened stand-in single point with band energies (10 atoms, 4×4×4 k-mesh, bands at 1 k-point): 25 s on 16 vCPUs (Intel Xeon).", "Our DFT code, r²SCAN single point (10 atoms, 100 k-points): 7 s on 4 vCPUs (Intel Xeon Platinum 8488C).", "Our DFT code, HSE06 single point with band energies (10 atoms, 4×4×4 k-mesh, bands at 1 k-point): 16 s on 16 vCPUs (AMD EPYC).", "Our DFT code, r²SCAN single point with band energies (10 atoms, 196 k-points, bands at 4 k-points): 6 s on 4 vCPUs (Intel Xeon).", "Our DFT code, r²SCAN DFPT Γ-point phonons, permittivity and Born charges with their ground state (10 atoms, 100 k-points, further k-points of its own for the field's response): 15 s on 16 vCPUs (AMD EPYC).", "pydefect, finite-size charge corrections, 16 runs: 2 to 3 s each on 4 vCPUs (AMD EPYC), summing to 41 s.", "Its runs, timed or not, include those on the perfect crystal, and the semilocal search for the defect's structures."]}}